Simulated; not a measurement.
{"series": "Hf0.5Zr0.5O2 with 2 Ca on cation sites and 2 anion vacancies, in a cell of 32 formula units, as a (111) film", "what_changes": "the strain", "about": "These values are gathered from the members' own records, and the series may have further members that aren't given here. A pair of members is compared in the methods that have both. The methods disagree on it if two put it in opposite orders, each by more than any stated margin, and it's otherwise too close to tell if one is within that margin. Signs are counted likewise. A percentage is null where the mean size is within the margin. Agreement between methods doesn't show that they're right.", "quantities": [{"quantity": "the monoclinic (P2₁/c) phase's energy over that of the polar phase in the film's named orientation, in meV per formula unit"}, {"quantity": "the tetragonal (P4₂/nmc) phase's energy over that of the polar phase in the film's named orientation, in meV per formula unit"}, {"quantity": "the best-oriented polar phase's energy over that of the polar phase in the film's named orientation, in meV per formula unit"}, {"quantity": "the polar phase's gap, in eV", "methods_and_checks": ["DFT, from structures that the learned potential PET-MAD proposed. Each semilocal functional has its own relaxations, and any other method is a single point on those of r²SCAN+rVV10. A film is a bulk cell, strained from its own composition's stress-free polar phase. The gap counts a defect's level. The nearest checks against measurements follow. The HSE06 gap, against a film of Hf0.5Zr0.5O2: 6% too high on 1 value (mark 10%). This met our marks."], "agreement": {"margin": 0.03, "all methods": {"on_each_pair's_order": {"agree": 0, "disagree": 0, "too_close_to_tell": 3}}, "r²SCAN against r²SCAN+rVV10": {"on_each_pair's_order": {"agree": 0, "disagree": 0, "too_close_to_tell": 3}, "mean_difference": 0.0633, "mean_absolute_difference_as_percent_of_the_mean_size": 1.6}, "PBEsol against r²SCAN+rVV10": {"on_each_pair's_order": {"agree": 1, "disagree": 0, "too_close_to_tell": 2}, "mean_difference": -0.41, "mean_absolute_difference_as_percent_of_the_mean_size": 10.3}, "LDA against r²SCAN+rVV10": {"on_each_pair's_order": {"agree": 1, "disagree": 0, "too_close_to_tell": 2}, "mean_difference": -0.427, "mean_absolute_difference_as_percent_of_the_mean_size": 10.7}, "HSE06 against r²SCAN+rVV10": {"on_each_pair's_order": {"agree": 1, "disagree": 0, "too_close_to_tell": 2}, "mean_difference": 1.14, "mean_absolute_difference_as_percent_of_the_mean_size": 28.6}}}, {"quantity": "the barrier to uniform reversal across the cation planes, in meV per formula unit"}, {"quantity": "the barrier on the lowest free path found, in meV per formula unit"}, {"quantity": "the polarisation that reverses across the cation planes, in μC/cm²", "methods_and_checks": ["DFT, from structures that the learned potential PET-MAD proposed. Each semilocal functional has its own relaxations, and any other method is a single point on those of r²SCAN+rVV10. A film is a bulk cell, strained from its own composition's stress-free polar phase. The nearest checks against measurements follow, for r²SCAN+rVV10. The polarisation by the tetragonal route, against spontaneous ones inferred from Y-doped HfO2 films: 12% off on 3 values (mark 20%). This met our marks. That polarisation, against √3 times the remanent one of (111) HfO2 films with Ce, Y or Zr: 2.1 times as large on 5 values (mark 20%); the changes are 46% off; 2 of 2 go the right way. This missed our marks. A remanent value counts only the part of a film that is polar and switches."], "agreement": {"margin": 0.3, "all methods": {"on_each_pair's_order": {"agree": 2, "disagree": 0, "too_close_to_tell": 1}}, "r²SCAN against r²SCAN+rVV10": {"on_each_pair's_order": {"agree": 3, "disagree": 0}, "mean_difference": 1.1, "mean_absolute_difference_as_percent_of_the_mean_size": 1.7}, "PBEsol against r²SCAN+rVV10": {"on_each_pair's_order": {"agree": 2, "disagree": 0, "too_close_to_tell": 1}, "mean_difference": -0.0333, "mean_absolute_difference_as_percent_of_the_mean_size": 0.5}, "LDA against r²SCAN+rVV10": {"on_each_pair's_order": {"agree": 2, "disagree": 0, "too_close_to_tell": 1}, "mean_difference": 0.4, "mean_absolute_difference_as_percent_of_the_mean_size": 0.6}}}]}